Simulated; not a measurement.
{"material": "amorphous La₀.₉Be₀.₁O₁.₄₅ on 4H-SiC", "family": "amorphous insulators on GaN and silicon carbide", "design": {"channel": "4H-SiC", "host": "La", "guest": "Be", "share": 0.1, "nitrogen": 0}, "what": "one cell of amorphous La₀.₉Be₀.₁O₁.₄₅", "formula": "Be4La34O55", "method": "Quenched from the melt with the learned potential PET-MAD, which also gave the vibrations, and relaxed with its cell in r²SCAN (our DFT code). The gap with vibrations is from one snapshot, so its difference from the gap at rest is noisy. A gap is at Γ. It passes over one filled level for every 20 anions, and up to as many empty ones that are spread over fewer than ten atoms. The optical permittivity is from r²SCAN in VASP.", "check_against_measurements": {"summary": "Barriers for holes were compared with 18 photoemission values from three groups, mostly of simple oxides on GaN. A change of insulator within one group's values was 0.63 eV off, against 1.03 eV for predicting no change, but among the metal oxides alone it was hardly better than predicting no change. Barriers for electrons failed the same check (1.6 eV off, no better than no change), and oxynitrides, the interface's own dipole and the other properties are unchecked.", "properties": {"barrier for holes": {"bar": "missed, with an error in a change of 0.63 eV, where 0.5 was allowed and predicting no change gives 1.03", "least_change_taken_as_resolved": "0.65 eV"}}, "failed": {"barrier for electrons": "an error in a change of 1.63 eV, against a bar of 0.50 and 1.60 for predicting no change"}}, "known_limit": "Against 12 measured cases on GaN and SiC, ten of this method's conduction edges were within about 0.8 eV, as often high as low. MgO's was about 3 eV too low, and that of an oxide of Al and Ti 1.5 eV too high. So a change in the barrier for electrons between insulators was no better than predicting none.", "caveats": ["By our own rule, a cell is partly crystallised if its cations' strongest Bragg peak is over half a perfect crystal's. Glassy ones have 0.15 to 0.4 of it, and some lie between.", "The hybrid's gaps of these glasses can miss those of real films by about 2 eV either way. Silica's is 9.9 eV against a measured 8.9 (Afanas'ev and Stesmans, 2000), and MgO's barriers on GaN are 2.3 eV for holes and 0.1 for electrons, against a measured 1.2 and 2.8 (Supardan and colleagues, 2019)."], "quench_ps": 13.8, "partly_crystallised": false, "density_g_cm3": 5.706, "optical_permittivity_zz": 3.979, "gap_ev": {"r2scan": 3.759, "hse06": 4.715, "dielectric_dependent_pbe0": 5.461, "dielectric_dependent_pbe0_with_vibrations": 5.25}, "cations": {"Be": {"anions_around": 3.25, "median_bond_angstrom": 1.563}, "La": {"anions_around": 6.147, "median_bond_angstrom": 2.455}}, "largest_force_left_ev_angstrom": 0.055, "structure_from_learned_potential": {"lattice_angstrom": [[11.74, 0.0, 0.0], [0.0, 11.74, 0.0], [0.0, 0.0, 11.74]], "sites_fractional": [["O", 0.3687, 0.9806, 0.7864], ["O", 0.5231, 0.1763, 0.5885], ["La", 0.5719, 0.2979, 0.7469], ["La", 0.7004, 0.0976, 0.5516], ["La", 0.8106, 0.0631, 0.9342], ["La", 0.1657, 0.0425, 0.8293], ["La", 0.7515, 0.3884, 0.0019], ["O", 0.5593, 0.0909, 0.8335], ["La", 0.8837, 0.282, 0.2838], ["O", 0.5617, 0.3455, 0.9412], ["O", 0.9442, 0.464, 0.3576], ["La", 0.3758, 0.0528, 0.5773], ["La", 0.0637, 0.1499, 0.5431], ["La", 0.1194, 0.8214, 0.3637], ["O", 0.0519, 0.7368, 0.5282], ["O", 0.884, 0.1236, 0.1382], ["O", 0.4167, 0.7679, 0.6869], ["La", 0.1087, 0.5036, 0.4637], ["O", 0.7662, 0.9051, 0.0685], ["La", 0.049, 0.32, 0.0107], ["Be", 0.2935, 0.9387, 0.1292], ["O", 0.2475, 0.1928, 0.5184], ["O", 0.4591, 0.4638, 0.1315], ["La", 0.0668, 0.0401, 0.1381], ["O", 0.2099, 0.4327, 0.0642], ["O", 0.6852, 0.5828, 0.0406], ["O", 0.3434, 0.1953, 0.8292], ["La", 0.3662, 0.3021, 0.0115], ["O", 0.6337, 0.9014, 0.2919], ["O", 0.4211, 0.3803, 0.638], ["O", 0.4999, 0.7269, 0.4791], ["O", 0.462, 0.5221, 0.4153], ["O", 0.037, 0.629, 0.0452], ["O", 0.0511, 0.1446, 0.3334], ["La", 0.6077, 0.4889, 0.2559], ["La", 0.697, 0.7719, 0.4513], ["La", 0.9348, 0.5929, 0.2129], ["Be", 0.429, 0.0928, 0.827], ["O", 0.7286, 0.754, 0.65], ["O", 0.0895, 0.1923, 0.7423], ["O", 0.3399, 0.4578, 0.8547], ["La", 0.2535, 0.1899, 0.2898], ["O", 0.2384, 0.5658, 0.6282], ["La", 0.4342, 0.8987, 0.3226], ["La", 0.8218, 0.9703, 0.2648], ["O", 0.903, 0.7692, 0.8303], ["O", 0.2412, 0.9626, 0.249], ["O", 0.9213, 0.409, 0.1257], ["O", 0.1325, 0.641, 0.303], ["O", 0.105, 0.9675, 0.6467], ["O", 0.1739, 0.7759, 0.848], ["La", 0.3616, 0.8266, 0.9314], ["La", 0.7454, 0.6445, 0.8235], ["O", 0.8306, 0.4777, 0.8339], ["O", 0.9921, 0.8587, 0.218], ["O", 0.7393, 0.6617, 0.2828], ["O", 0.7068, 0.3233, 0.1831], ["O", 0.8301, 0.9191, 0.4722], ["O", 0.3193, 0.8631, 0.4966], ["La", 0.4183, 0.3256, 0.4558], ["O", 0.4265, 0.0946, 0.3762], ["Be", 0.466, 0.6465, 0.3829], ["O", 0.332, 0.6525, 0.0171], ["O", 0.2454, 0.3935, 0.3475], ["La", 0.4957, 0.549, 0.9477], ["La", 0.2341, 0.346, 0.7149], ["O", 0.76, 0.1382, 0.3626], ["La", 0.2942, 0.5477, 0.2024], ["O", 0.5651, 0.7658, 0.9141], ["O", 0.4121, 0.2197, 0.1783], ["O", 0.7536, 0.2514, 0.6546], ["La", 0.5861, 0.1738, 0.2471], ["O", 0.0873, 0.4094, 0.8398], ["La", 0.2071, 0.7692, 0.6508], ["O", 0.4621, 0.6883, 0.261], ["La", 0.1808, 0.5696, 0.9101], ["O", 0.2131, 0.9368, 0.0251], ["O", 0.7755, 0.9929, 0.7313], ["O", 0.9966, 0.0098, 0.9388], ["O", 0.8709, 0.2482, 0.9112], ["La", 0.5923, 0.8986, 0.7567], ["La", 0.909, 0.8628, 0.6553], ["La", 0.0143, 0.8063, 0.9808], ["La", 0.4491, 0.5754, 0.6317], ["O", 0.4197, 0.901, 0.1167], ["Be", 0.4454, 0.8186, 0.5618], ["O", 0.5857, 0.5263, 0.7627], ["O", 0.0534, 0.3487, 0.5742], ["O", 0.181, 0.1907, 0.0886], ["O", 0.5406, 0.925, 0.5634], ["La", 0.9172, 0.3384, 0.7324], ["O", 0.5819, 0.3226, 0.3655], ["La", 0.6284, 0.7758, 0.1173]]}, "structure_after_r2scan": {"lattice_angstrom": [[11.551, -0.305, 0.038], [-0.305, 12.266, 0.061], [0.038, 0.061, 11.591]], "sites_fractional": [["O", 0.3787, 0.9833, 0.7948], ["O", 0.5113, 0.1687, 0.6145], ["La", 0.552, 0.3142, 0.7455], ["La", 0.6835, 0.1095, 0.564], ["La", 0.8031, 0.0652, 0.9287], ["La", 0.1886, 0.0632, 0.8484], ["La", 0.7523, 0.3868, 0.9973], ["O", 0.5882, 0.0635, 0.858], ["La", 0.8889, 0.2827, 0.2829], ["O", 0.5594, 0.3541, 0.9463], ["O", 0.9324, 0.4585, 0.3555], ["La", 0.3673, 0.0453, 0.5845], ["La", 0.0665, 0.1509, 0.5473], ["La", 0.0745, 0.8255, 0.3639], ["O", 0.0463, 0.7269, 0.5391], ["O", 0.8887, 0.1338, 0.128], ["O", 0.4209, 0.7678, 0.6949], ["La", 0.0892, 0.5267, 0.4708], ["O", 0.7486, 0.9196, 0.071], ["La", 0.0465, 0.3081, 0.0007], ["Be", 0.2862, 0.9189, 0.1337], ["O", 0.2533, 0.1871, 0.4972], ["O", 0.4488, 0.4709, 0.1407], ["La", 0.0625, 0.0459, 0.1283], ["O", 0.2003, 0.429, 0.0656], ["O", 0.6947, 0.5751, 0.0392], ["O", 0.3852, 0.1903, 0.8447], ["La", 0.3618, 0.3084, 0.0208], ["O", 0.6429, 0.8771, 0.3014], ["O", 0.4114, 0.3893, 0.6217], ["O", 0.4988, 0.7344, 0.4795], ["O", 0.4999, 0.533, 0.426], ["O", 0.0398, 0.635, 0.0386], ["O", 0.0529, 0.1377, 0.3314], ["La", 0.6113, 0.487, 0.256], ["La", 0.7118, 0.7554, 0.4459], ["La", 0.9283, 0.5786, 0.1995], ["Be", 0.4584, 0.0853, 0.8384], ["O", 0.7321, 0.7596, 0.65], ["O", 0.1133, 0.1961, 0.7422], ["O", 0.339, 0.4498, 0.8567], ["La", 0.2645, 0.132, 0.3006], ["O", 0.2303, 0.5727, 0.6474], ["La", 0.4378, 0.8795, 0.3292], ["La", 0.8151, 0.9782, 0.2617], ["O", 0.9048, 0.7749, 0.8266], ["O", 0.2339, 0.9444, 0.2545], ["O", 0.9273, 0.3999, 0.1192], ["O", 0.0994, 0.6529, 0.3007], ["O", 0.1169, 0.9776, 0.6371], ["O", 0.1796, 0.7654, 0.8503], ["La", 0.3651, 0.8234, 0.9299], ["La", 0.752, 0.6429, 0.8201], ["O", 0.823, 0.4773, 0.8199], ["O", 0.9805, 0.874, 0.1932], ["O", 0.7432, 0.6527, 0.2784], ["O", 0.7082, 0.3273, 0.1888], ["O", 0.8755, 0.8817, 0.4389], ["O", 0.3243, 0.8621, 0.5072], ["La", 0.3911, 0.3535, 0.4321], ["O", 0.4371, 0.069, 0.3738], ["Be", 0.4764, 0.6475, 0.3847], ["O", 0.3338, 0.6491, 0.0071], ["O", 0.2468, 0.4673, 0.3718], ["La", 0.4964, 0.5495, 0.9506], ["La", 0.2261, 0.3608, 0.7082], ["O", 0.7562, 0.1373, 0.3675], ["La", 0.2806, 0.564, 0.1959], ["O", 0.5719, 0.7555, 0.9178], ["O", 0.3969, 0.2372, 0.2071], ["O", 0.7344, 0.2633, 0.658], ["La", 0.5823, 0.1847, 0.2587], ["O", 0.0751, 0.4098, 0.835], ["La", 0.2067, 0.7698, 0.6525], ["O", 0.4593, 0.6838, 0.2613], ["La", 0.1748, 0.5666, 0.9045], ["O", 0.2103, 0.9267, 0.0259], ["O", 0.7872, 0.9999, 0.7102], ["O", 0.9985, 0.0095, 0.9337], ["O", 0.8629, 0.251, 0.9011], ["La", 0.6027, 0.8901, 0.7571], ["La", 0.9179, 0.8704, 0.6547], ["La", 0.0248, 0.8107, 0.9802], ["La", 0.4457, 0.582, 0.6313], ["O", 0.4125, 0.885, 0.1224], ["Be", 0.448, 0.8221, 0.5681], ["O", 0.5801, 0.533, 0.7596], ["O", 0.0556, 0.3487, 0.5708], ["O", 0.1882, 0.175, 0.0335], ["O", 0.5394, 0.9306, 0.5732], ["La", 0.906, 0.3439, 0.7234], ["O", 0.5697, 0.3223, 0.3736], ["La", 0.6334, 0.7697, 0.1182]]}, "run_times": ["r²SCAN and HSE06 on the channel's crystal in our DFT code (8 atoms): 8 s on 16 vCPUs (Intel Xeon).", "melt, quench and vibrations of the glass with PET-MAD, 6 runs (93 atoms): 639 to 1,946 s each on 4 vCPUs (AMD EPYC, Intel Xeon).", "r²SCAN relaxation of the glass in our DFT code, 6 runs (93 atoms): 213 to 962 s each on 16 vCPUs (AMD EPYC).", "levels of the glass in our DFT code, once with HSE06 and twice with dielectric-dependent PBE0, 6 runs (93 atoms): 287 to 859 s each on 16 vCPUs (AMD EPYC, Intel Xeon).", "melt and quench of the insulator on the channel with PET-MAD, 10 runs (268 atoms): 669 to 3,653 s each on 16 vCPUs (AMD EPYC, Intel Xeon).", "r²SCAN relaxation of the stack in our DFT code, 10 runs (364 atoms): 246 to 548 s each on 16 vCPUs (AMD EPYC, Intel Xeon)."]}